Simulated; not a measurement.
{"formula": "C13H21NaO4", "space_group": "P1", "property": "Bader charges", "method": {"name": "r²SCAN+rVV10, with Bader's analysis of the density", "program": "our DFT code", "known_error": "In our tests on over 100 crystals, our DFT code's and VASP's mean charges of an element differed by 0.01 e in the median, and by about 0.3 e at most, in perchlorates, where our DFT code's match a calculation with all the electrons."}, "notes": ["Sites are numbered by element in the order of the structure's list, and are given only where an element's atoms differ by 0.05 e or more.", "A Bader charge is not an oxidation state: in a salt it's usually smaller, and in an alloy it also counts how the atoms share the space.", "Our own script averages the atoms' charges, and gives any maximum of the density on a bond between two like atoms of a non-metal or metalloid to those atoms.", "The remaining notes are on the crystal's structure and ground state.", "The gap in r²SCAN+rVV10 is typically 20 to 30% too narrow, by our tests."], "caution": "The crystal's structure or ground state is in some doubt; see the notes after the results.", "values": {"mean_charges_e": {"Na": 0.89, "H": 0.13, "C": 0.12, "O": -1.29}, "charges_of_unlike_sites_e": {"H1": 0.63, "H2": 0.61, "H3": 0.04, "H4": 0.03, "H5": 0.03, "H6": 0.0, "H7": 0.0, "H8": 0.0, "H9": 0.0, "H10": -0.01, "H11": 0.03, "H12": 0.04, "H13": 0.01, "H14": 0.63, "H15": 0.0, "H16": 0.62, "H17": 0.62, "H18": 0.0, "H19": 0.06, "H20": 0.01, "H21": 0.01, "H22": 0.06, "H23": 0.63, "H24": 0.0, "H25": 0.04, "H26": 0.0, "H27": 0.03, "H28": 0.04, "H29": 0.03, "H30": 0.03, "H31": 0.0, "H32": -0.01, "H33": 0.01, "H34": 0.62, "H35": 0.0, "H36": 0.03, "H37": 0.01, "H38": 0.0, "H39": 0.0, "H40": 0.62, "H41": 0.03, "H42": 0.01, "C1": 0.02, "C2": 0.04, "C3": -0.06, "C4": 1.71, "C5": -0.01, "C6": -0.05, "C7": -0.02, "C8": -0.04, "C9": -0.02, "C10": -0.03, "C11": 0.08, "C12": -0.06, "C13": -0.02, "C14": -0.02, "C15": -0.02, "C16": 1.72, "C17": -0.05, "C18": -0.06, "C19": 0.04, "C20": 0.02, "C21": -0.06, "C22": -0.02, "C23": 0.08, "C24": -0.03, "C25": -0.01, "C26": -0.04}, "mean_basin_volumes_Å3": {"Na": 8.4, "H": 6.1, "C": 9.5, "O": 17.4}}, "structure": {"cell": {"a": 5.64, "b": 5.942, "c": 23.288, "alpha": 93.11, "beta": 93.32, "gamma": 118.31}, "sites": [["Na", "1a", -0.0284, 0.0068, -0.0002], ["Na", "1a", 0.3734, 0.2493, 0.1198], ["H", "1a", 0.0047, 0.5164, 0.0071], ["H", "1a", 0.002, 0.4262, 0.07], ["H", "1a", 0.005, 0.7767, 0.8061], ["H", "1a", 0.0255, 0.0141, 0.2028], ["H", "1a", 0.1175, 0.1047, 0.2775], ["H", "1a", 0.2727, 0.8385, 0.6004], ["H", "1a", 0.246, 0.3393, 0.6079], ["H", "1a", 0.3376, 0.2903, 0.2279], ["H", "1a", 0.3385, 0.1571, 0.4503], ["H", "1a", 0.3759, 0.0572, 0.7004], ["H", "1a", 0.3193, 0.0263, 0.8817], ["H", "1a", 0.4106, 0.2033, 0.7896], ["H", "1a", 0.4664, 0.4917, 0.6712], ["H", "1a", 0.3599, 0.7692, 0.1142], ["H", "1a", 0.5114, 0.9184, 0.5156], ["H", "1a", 0.4574, 0.8697, 0.0548], ["H", "1a", 0.4477, 0.4838, 0.0076], ["H", "1a", 0.5494, 0.3215, 0.6184], ["H", "1a", 0.518, 0.7096, 0.2555], ["H", "1a", 0.5509, 0.7661, 0.4524], ["H", "1a", 0.5533, 0.3639, 0.403], ["H", "1a", 0.5813, 0.548, 0.8681], ["H", "1a", 0.6009, 0.331, 0.0225], ["H", "1a", 0.7283, 0.4153, 0.5286], ["H", "1a", 0.728, 0.0545, 0.334], ["H", "1a", 0.828, 0.9367, 0.5054], ["H", "1a", 0.7731, 0.16, 0.8472], ["H", "1a", 0.7417, 0.4801, 0.317], ["H", "1a", 0.8044, 0.2418, 0.9221], ["H", "1a", 0.7726, 0.2291, 0.242], ["H", "1a", 0.8323, 0.9694, 0.895], ["H", "1a", 0.8806, 0.2007, 0.4233], ["H", "1a", 0.9461, 0.5955, 0.4775], ["H", "1a", 0.7852, 0.9266, 0.1013], ["H", "1a", 0.8645, 0.1004, 0.6729], ["H", "1a", 0.8337, 0.4295, 0.7269], ["H", "1a", 0.8947, 0.8935, 0.7203], ["H", "1a", 0.961, 0.8427, 0.5948], ["H", "1a", 1.0418, 0.4196, 0.5234], ["H", "1a", 0.9019, 0.7475, 0.1153], ["H", "1a", 0.9538, 0.8274, 0.3962], ["H", "1a", 1.0218, 0.6624, 0.646], ["C", "1a", 0.0086, 0.0802, 0.7032], ["C", "1a", -0.0151, 0.3444, 0.2343], ["C", "1a", -0.0008, 0.4555, 0.7576], ["C", "1a", -0.018, 0.4536, 0.1763], ["C", "1a", 0.1153, 0.841, 0.6252], ["C", "1a", 0.0791, 0.8015, 0.3656], ["C", "1a", 0.1104, 0.291, 0.7518], ["C", "1a", 0.0958, 0.6519, 0.8022], ["C", "1a", 0.1138, 0.5657, 0.2812], ["C", "1a", 0.1245, 0.1783, 0.2353], ["C", "1a", 0.2322, 0.0745, 0.6695], ["C", "1a", 0.3202, 0.3285, 0.7927], ["C", "1a", 0.3087, 0.6918, 0.8421], ["C", "1a", 0.3831, 0.3212, 0.6403], ["C", "1a", 0.3574, 0.9662, 0.3716], ["C", "1a", 0.3363, 0.8018, 0.9471], ["C", "1a", 0.3922, 0.7331, 0.2864], ["C", "1a", 0.4178, 0.5246, 0.8372], ["C", "1a", 0.4212, 0.9118, 0.8893], ["C", "1a", 0.4887, 0.1773, 0.4202], ["C", "1a", 0.511, 0.9291, 0.3308], ["C", "1a", 0.6518, 0.9367, 0.4833], ["C", "1a", 0.7338, 0.1833, 0.4541], ["C", "1a", 0.7259, 0.0807, 0.8888], ["C", "1a", 0.8705, 0.4169, 0.4983], ["C", "1a", 0.9589, 0.6052, 0.321], ["O", "1a", 0.0946, 0.7285, 0.957], ["O", "1a", 0.1683, 0.4885, 0.1441], ["O", "1a", 0.4212, 0.3214, 0.0212], ["O", "1a", 0.4807, 0.9244, 0.0962], ["O", "1a", 0.508, 0.7854, 0.9816], ["O", "1a", 0.7974, 0.509, 0.1641], ["O", "1a", 0.9207, 0.3665, 0.0302], ["O", "1a", 0.942, 0.9006, 0.095]], "relaxed_in": "r²SCAN+rVV10", "starting_structure": "a measured one from the Crystallography Open Database"}, "ground_state": {"method": "r²SCAN+rVV10", "program": "our DFT code", "energy_above_hull_meV_per_atom": 70, "magnetic_order": "none"}, "notes_on_the_results": {"notes": ["The basins leave out 4% of the cell, where the density is under 0.001 electrons per bohr³.", "The remaining notes are on the crystal's structure and ground state.", "The crystal's relaxation moved far from the starting structure.", "Its volume ends 7% smaller than in the measured structure from which it began. The calculation leaves out thermal and zero-point expansion."]}, "run_times": {"this_property": ["Our DFT code, r²SCAN+rVV10 single point with Bader charges (78 atoms, 70 k-points): 83 s on 16 vCPUs (AMD EPYC)."]}}